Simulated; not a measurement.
{"formula": "CaRuF6", "space_group": "C2/m", "property": "electric field gradients and quadrupole couplings", "method": {"name": "r²SCAN+rVV10", "program": "dft", "known_error": "In our tests on 74 crystals, none a known magnet or with a U, 83 quadrupole couplings lay typically 10% from the measured ones, but small ones can be far off, and in four salts with nearly degenerate d orbitals Fe's Mössbauer splittings were mostly 1.6 to 3 times too large."}, "notes": ["The gradients are for atoms at rest. Vzz is the tensor's principal value of largest size. A coupling is the size of eQVzz/h, for the isotope's tabulated quadrupole moment Q (Stone, IAEA, INDC(NDS)-0833, 2021). A site's number counts its element's sites in the structure's order.", "The gradients are those of the magnetic state, whose order, uneven filling of the orbitals or slight distortion can give a site a gradient or an asymmetry that the structure's symmetry forbids. Where it makes a site's atoms differ, the largest is given. An NQR line leaves out the hyperfine field of that order, which would split it.", "The remaining notes are on the crystal's structure and ground state.", "Without a U, the gap in r²SCAN+rVV10 of a compound with moments on an open d shell can be several times too narrow.", "r²SCAN+rVV10 can choose the wrong magnetic order, or give one to a crystal that really has none."], "caution": "Some of these results are doubtful; see the notes after them.", "structure": {"cell": {"a": 5.434, "b": 7.711, "c": 5.111, "beta": 100.85}, "sites": [["Ca", "2a", 0, 0, 0], ["Ru", "2d", 0, 0.5, 0.5], ["F", "4i", 0.2241, 0, 0.6726], ["F", "8j", 0.1718, 0.3359, 0.7616]], "relaxed_in": "r²SCAN+rVV10", "starting_structure": "a calculated one from the Alexandria database"}, "values": {"sites": {"Ca": {"Vzz_1e21_V_per_m2": -3.23, "asymmetry": 0.95, "Vzz_axis": "at 59° to its shortest bond (to F)", "isotope": "43Ca", "quadrupole_coupling_size_MHz": 3.19, "highest_NQR_line_MHz": 0.616}, "Ru": {"Vzz_1e21_V_per_m2": 21.7, "asymmetry": 0.09, "isotope": "101Ru", "quadrupole_coupling_size_MHz": 242, "highest_NQR_line_MHz": 72.4}, "F1": {"Vzz_1e21_V_per_m2": 13.3, "asymmetry": 0.08}, "F2": {"Vzz_1e21_V_per_m2": 13.2, "asymmetry": 0.27}}}, "ground_state": {"method": "r²SCAN+rVV10", "program": "dft", "energy_above_hull_meV_per_atom": 23, "magnetic_order": "antiferromagnetic"}, "notes_on_the_results": {"notes": ["Where the asymmetry is near 1, Vzz's sign and axis say little.", "The remaining notes are on the crystal's structure and ground state.", "The crystal lies 23 meV per atom above another structure of this formula, one built by analogy in space group R-3.", "The ground state leaves out spin–orbit coupling, which is strong on Ru, and can change or remove the moments, and with them the order and any gap."]}, "run_times": {"this_property": ["r²SCAN+rVV10 single point with electric field gradients (16 atoms, 224 k-points, spin-polarised): 28 s on 16 vCPUs (AMD EPYC)."]}}